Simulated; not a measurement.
{"formula": "Eu2FeSbO7", "space_group": "Imma", "property": "a calculation that gave no result", "of": {"calculation": "a calculation of field gradients", "settings": {"element": "Sb", "spin_orbit": false}}, "method": {"name": "a calculation of field gradients, for the crystal as relaxed in r²SCAN+U (U = 2.5 eV on Fe)", "program": "dft"}, "notes": ["The remaining notes are on the crystal's structure and ground state.", "r²SCAN puts Eu's filled 4f levels too high, which narrows the gap of a compound of divalent Eu or closes it, and its volume can be 5% too small. It also binds trivalent Eu too weakly, by about 0.6 eV for each Eu atom beyond its usual error, in our test against measurement.", "Beside the open 4f shell of trivalent Ce, Eu or Yb, the gap in r²SCAN+U usually opens at the 4f levels, and was 4 to 8 times too narrow in our tests on five oxides.", "r²SCAN+U can choose the wrong magnetic order, or give one to a crystal that really has none."], "caution": "The crystal's structure or ground state is in some doubt; see the notes after the results.", "structure": {"cell": {"a": 7.268, "b": 7.387, "c": 10.327}, "sites": [["Eu", "4a", 0, 0, 0], ["Eu", "4c", 0.25, 0.25, 0.25], ["Fe", "4d", 0.25, 0.25, 0.75], ["Sb", "4b", 0, 0, 0.5], ["O", "4e", 0, 0.25, 0.1271], ["O", "4e", 0, 0.25, 0.4242], ["O", "4e", 0, 0.25, 0.8349], ["O", "16j", 0.2007, 0.0395, 0.6252]], "relaxed_in": "r²SCAN+U (U = 2.5 eV on Fe)", "starting_structure": "a calculated one from the Materials Project"}, "ground_state": {"method": "r²SCAN+U", "program": "dft", "energy_above_hull_meV_per_atom": 0, "magnetic_order": "ferrimagnetic"}, "notes_on_the_results": {"notes": ["The electrons settled in another state when they were calculated again.", "The remaining notes are on the crystal's structure and ground state.", "Its Eu has a moment of about 6 μB, which marks it as trivalent, or nearly so. The real trivalent ion has no moment in its ground state, since its orbital moment, which is left out here, cancels its spin. r²SCAN+U also puts its one empty majority-spin 4f level at or just above the Fermi level, which closes any real gap or makes it far too narrow.", "In its magnetic order, a distortion shifts atoms by up to 0.01 Å, which is averaged out in the structure that is given."]}, "run_times": {"this_calculation": ["r²SCAN+U single point with electric field gradients, 2 runs (22 atoms, 384 k-points, spin-polarised): 7.8 to 14 min each on 32 vCPUs (Intel Xeon)."]}}